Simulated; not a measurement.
{"material": "amorphous As₆Se₆₈S₂₆", "family": "infrared chalcogenide glasses", "design": {"base": "Se", "second": "S", "second_percent": 26, "third": "As", "third_percent": 6, "fourth": null, "fourth_percent": 0}, "nominal_atomic_percent": {"As": 6.0, "S": 26.0, "Se": 68.0}, "method": "One cell of this glass, which learned potentials quenched from the melt and DFT then relaxed. One cell's values scatter about the glass's. The melts were cooled under a load, which was chosen to bring six trial glasses near their measured densities. So fast a quench leaves more disorder than a real glass has, and the composition may really crystallise or unmix. VASP then calculated the cells in r²SCAN+rVV10 at one k-point, without spin. A cell counts as relaxed if no force is over 0.15 eV/Å. A learned potential proposes how the ions follow a strain or a field, and directions in which it slides are pinned. That can leave one cell's modulus a fifth too high. The moduli are Voigt's averages, an upper bound. Neighbours are counted within 0.4 Å of the sum of their covalent radii but not across four-membered rings, and their means are over the atoms. The mean bond length averages each kind of bond's median. The formation energy is from the elements' crystals and molecules, whose runs had their own cutoff and k-meshes, with no correction. The electrons' responses are plain r²SCAN's. The spectrum is of independent electrons on a finer mesh, with the empty bands raised by HSE06's shift. Tauc's line is fitted where α is 100,000 to 400,000 per cm. The index is at 1550 nm, from that spectrum alone. The index leaves out the defects' absorption, below the Tauc gap or under 0.25 eV in r²SCAN. A nearly gapless cell's index can be a fifth from the others'.", "check_against_measurements": {"summary": "Against measurements on chalcogenide films and glasses, this method's mean error, and its root-mean-square error in a change, were: density 3% low and 4% (32 cases, and 1 with no value); Young's modulus 14% low and 20% (32 cases); index 7% high and 11% (18 cases); dielectric constant κ 4% high and 24% (8 cases, and 2 with no value); Tauc gap 22% low and 29% (27 cases). Over amorphous materials of all sorts, they were 1% high and 2% for 50 bond lengths, and 1% high and 13% for 53 coordination numbers. Between like materials the Tauc gap did no better than predicting no change. There were too few cases to judge dielectric constant κ. No formation energy or thermal conductivity was compared.", "properties": {"density": {"bar": "met", "least_change_taken_as_resolved": "10%"}, "Young's modulus": {"bar": "missed, with an error in a change of 20%, against a bar of 13% and 44% for predicting no change", "least_change_taken_as_resolved": "22%"}, "refractive index": {"bar": "missed, with an error in a change of 11%, against a bar of 3.5% and 22% for predicting no change", "least_change_taken_as_resolved": "13%"}, "mean bond length": {"bar": "missed, with an error in a change of 2.7% among films, against a bar of 2% and 22% for predicting no change", "least_change_taken_as_resolved": "4%"}, "mean coordination number": {"bar": "missed, with an error in a change of 13% (15% among films), against a bar of 10% and 69% for predicting no change", "least_change_taken_as_resolved": "17%"}}, "failed": {"Tauc gap, between like materials": "an error in a change of 29%, against a bar of 9% and 24% for predicting no change"}}, "atoms_in_the_cell": {"As": 6, "S": 26, "Se": 68}, "density_g_per_cm3": 3.667, "mean_coordination": 2.04, "mean_bond_length_angstrom": 2.294, "formation_energy_ev_per_atom": 0.09, "failures": ["It gave no elastic constants. The learned potential, which proposes the ions' moves, kept sliding into other minima."], "structure_from_the_learned_potential": {"cubic_cell_side_angstrom": 14.414, "positions_angstrom": {"As": [[10.371, 9.62, 10.986], [0.159, 13.506, 2.496], [6.482, 12.836, 0.862], [4.93, 1.299, 6.454], [1.368, 8.108, 2.04], [4.783, 4.294, 8.106]], "S": [[11.951, 10.52, 8.374], [1.168, 8.842, 12.952], [5.446, 6.742, 0.659], [14.004, 1.648, 4.426], [14.265, 5.147, 5.437], [1.656, 4.773, 9.9], [6.538, 1.859, 7.798], [11.956, 13.642, 6.447], [11.557, 5.924, 0.295], [12.744, 6.15, 1.988], [1.83, 14.089, 14.265], [6.813, 6.664, 9.07], [7.591, 7.648, 4.519], [13.444, 1.061, 2.547], [9.798, 8.692, 12.951], [8.566, 6.05, 1.569], [2.164, 11.005, 8.863], [12.148, 8.555, 8.193], [4.661, 12.468, 2.174], [6.563, 10.688, 14.411], [14.341, 13.392, 0.243], [8.498, 3.668, 9.495], [4.122, 5.933, 13.817], [13.854, 4.459, 2.044], [9.079, 14.302, 13.559], [12.549, 10.093, 13.922]], "Se": [[13.114, 3.21, 12.792], [11.273, 1.596, 9.262], [4.676, 3.504, 11.322], [10.209, 3.604, 6.47], [1.419, 9.534, 3.959], [1.387, 5.014, 1.101], [10.559, 0.561, 0.666], [5.913, 1.605, 14.1], [12.493, 10.546, 11.784], [8.12, 7.472, 12.183], [10.043, 11.136, 7.144], [14.072, 3.815, 7.189], [4.66, 2.184, 2.81], [8.685, 9.315, 7.455], [9.507, 11.119, 1.382], [3.35, 9.187, 1.223], [12.868, 5.603, 12.981], [5.674, 7.441, 7.413], [5.622, 12.249, 5.553], [5.95, 2.738, 4.751], [3.014, 6.016, 8.576], [3.812, 13.903, 8.729], [1.025, 2.87, 12.701], [2.406, 6.117, 2.902], [3.173, 2.81, 7.212], [10.727, 0.023, 4.877], [2.091, 10.465, 14.109], [11.108, 7.551, 9.961], [13.176, 0.996, 10.316], [12.888, 11.979, 3.321], [5.029, 5.774, 11.751], [14.296, 5.95, 10.145], [8.749, 5.264, 12.734], [12.629, 4.896, 8.587], [1.472, 2.729, 4.22], [10.325, 13.424, 11.902], [5.655, 11.05, 3.541], [10.131, 2.808, 1.099], [9.595, 14.337, 9.936], [0.79, 6.958, 6.337], [2.854, 10.194, 6.863], [6.213, 11.107, 9.132], [3.286, 12.213, 5.804], [11.567, 11.846, 0.484], [1.144, 13.287, 11.073], [6.594, 5.095, 1.715], [2.363, 8.284, 11.186], [9.858, 4.37, 4.342], [6.1, 13.527, 8.918], [14.188, 13.489, 9.209], [1.823, 1.86, 0.256], [5.213, 13.821, 13.514], [8.686, 2.733, 3.018], [9.718, 10.964, 3.714], [5.246, 10.589, 12.684], [6.591, 2.313, 11.991], [9.354, 7.654, 5.878], [1.024, 9.266, 9.48], [5.281, 5.509, 6.043], [8.297, 8.057, 2.498], [13.579, 12.237, 5.531], [14.027, 8.642, 5.176], [2.843, 0.447, 10.66], [2.934, 0.878, 3.6], [8.864, 12.99, 4.551], [8.607, 5.083, 7.837], [7.147, 10.805, 11.195], [10.01, 4.293, 11.038]]}}, "structure_relaxed_by_dft": {"cubic_cell_side_angstrom": 14.443, "positions_angstrom": {"As": [[10.393, 9.653, 10.967], [0.247, 13.335, 2.659], [6.806, 12.505, 0.795], [4.996, 1.678, 6.166], [1.424, 8.203, 1.925], [5.046, 4.112, 8.419]], "S": [[11.748, 10.753, 8.418], [1.428, 8.749, 12.64], [5.373, 6.399, 0.33], [0.273, 1.33, 4.835], [0.204, 5.302, 5.481], [1.255, 4.993, 10.096], [6.482, 2.4, 7.665], [11.791, 13.905, 6.16], [11.429, 5.827, 0.461], [12.647, 6.08, 2.112], [1.682, 14.193, 14.369], [6.772, 7.099, 9.137], [7.66, 7.093, 4.966], [13.66, 0.884, 3.147], [9.866, 8.626, 12.906], [8.294, 6.707, 1.581], [2.015, 11.364, 8.674], [12.057, 8.811, 8.079], [4.994, 12.319, 2.167], [6.798, 10.354, 14.338], [14.299, 13.394, 0.418], [8.53, 3.754, 9.457], [3.994, 5.255, 13.911], [13.775, 4.387, 2.238], [9.228, 14.225, 13.681], [12.719, 9.906, 13.849]], "Se": [[13.047, 3.373, 12.772], [11.289, 1.556, 9.285], [4.781, 2.853, 11.286], [10.144, 3.409, 6.503], [1.598, 9.635, 3.836], [1.22, 4.964, 1.217], [10.581, 0.357, 0.878], [5.882, 1.224, 14.225], [12.589, 10.46, 11.737], [8.081, 7.511, 12.182], [9.917, 11.343, 7.088], [14.099, 3.993, 7.188], [4.829, 2.877, 2.618], [8.575, 9.498, 7.395], [9.692, 10.344, 1.468], [3.42, 9.196, 1.007], [12.673, 5.708, 13.081], [5.25, 7.679, 7.814], [5.716, 12.6, 5.644], [6.013, 3.278, 4.671], [2.751, 5.901, 8.722], [3.648, 14.371, 9.181], [0.931, 2.976, 12.792], [2.348, 6.195, 2.865], [3.244, 2.99, 7.311], [10.645, 14.334, 4.398], [2.112, 10.41, 13.921], [10.975, 7.64, 9.734], [13.316, 1.242, 10.284], [12.878, 11.882, 3.336], [4.564, 5.139, 11.747], [13.934, 6.251, 10.054], [8.63, 5.29, 12.661], [12.484, 5.073, 8.394], [1.876, 2.657, 4.206], [10.58, 13.406, 12.068], [5.789, 11.106, 3.826], [10.49, 2.72, 1.03], [9.881, 14.144, 10.019], [0.926, 7.208, 6.435], [2.699, 10.744, 6.586], [5.997, 11.23, 9.081], [3.356, 12.788, 5.725], [11.547, 11.477, 0.464], [0.864, 12.895, 11.163], [6.955, 4.993, 1.264], [2.632, 8.525, 10.816], [10.559, 4.186, 4.397], [5.853, 13.614, 9.171], [14.293, 13.714, 9.26], [1.632, 1.932, 0.345], [5.345, 13.439, 13.585], [9.007, 3.163, 2.793], [9.853, 10.715, 3.779], [5.397, 10.339, 12.666], [6.794, 2.088, 12.248], [9.496, 7.844, 5.903], [1.119, 9.46, 9.231], [4.621, 5.792, 6.549], [7.25, 8.019, 3.003], [13.352, 12.229, 5.572], [14.238, 8.797, 5.104], [2.748, 14.395, 11.337], [3.457, 1.097, 3.188], [8.824, 12.793, 4.236], [8.776, 5.098, 7.752], [7.133, 10.766, 11.02], [10.016, 4.4, 11.0]]}}, "run_times": ["melt and quench on a learned NEP in LAMMPS, and an anneal on PET-MAD-S 1.6, 6 runs (100 atoms): 668 to 1,031 s each on 4 vCPUs (AMD EPYC, Intel Xeon).", "r²SCAN+rVV10 relaxation in VASP, 6 runs (100 atoms): 911 to 3,274 s each on 16 vCPUs (AMD EPYC, Intel Xeon).", "r²SCAN response to a field in VASP, with no result, 2 runs: 160 to 6,026 s each on 16 vCPUs (AMD EPYC).", "r²SCAN+rVV10 elastic constants in VASP, 5 runs (100 atoms): 1,025 to 2,271 s each on 16 vCPUs (AMD EPYC, Intel Xeon).", "HSE06 levels in VASP, 4 runs (100 atoms): 194 to 1,379 s each on 16 vCPUs (AMD EPYC, Intel Xeon).", "r²SCAN optical spectrum in VASP, 4 runs (100 atoms): 818 to 1,183 s each on 16 vCPUs (AMD EPYC).", "r²SCAN response to a field in VASP, 2 runs (100 atoms): 1,412 to 2,780 s each on 16 vCPUs (AMD EPYC, Intel Xeon).", "r²SCAN+rVV10 force constants in VASP, 2 runs (100 atoms): 685 to 1,378 s each on 16 vCPUs (Intel Xeon).", "r²SCAN+rVV10 elastic constants in VASP, with no result: 411 s on 16 vCPUs (AMD EPYC)."]}